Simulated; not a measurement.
{"title": "HF breaking the last Si–C back bond of (*CH₂)Si(CH₃)₃, on α-cristobalite SiO₂(101) with 4.9 single silanols per nm²", "sort": "cleavage of the last back bond", "process": "chemical etching, by neutral molecules or atoms in a vacuum, with no ions, light or solvent", "equation": "(*CH₂)Si(CH₃)₃ + HF(g) → *CH₃ + SiF(CH₃)₃(g)", "notation": "A star marks an atom that is bound to the rest of the solid, a dot a dangling bond, and (g) one molecule or atom in the gas.", "surface": "α-cristobalite SiO₂(101) with 4.9 single silanols per nm². In place of one OH, a further Si atom with CH₃, CH₃ and CH₃ was bound to the surface through CH₂.", "molecules": ["HF, hydrogen fluoride"], "series": [{"series": "A molecule breaks one of a surface atom's bonds (the proton's relay: none; the surface: α-cristobalite SiO₂(101) with 4.9 single silanols per nm²; the site: 1; the bond: to *CH₂ (a back bond); the atom's end groups: (CH₃)₃; the atom's bonds to the solid: 1; the added atom: Si through CH₂)", "what_changes": "the etchant", "here": "HF"}, {"series": "A molecule breaks one of a surface atom's bonds (the etchant: HF; the surface: α-cristobalite SiO₂(101) with 4.9 single silanols per nm²; the site: 1; the bond: to *CH₂ (a back bond); the atom's end groups: (CH₃)₃; the atom's bonds to the solid: 1; the added atom: Si through CH₂)", "what_changes": "the proton's relay", "here": "none"}, {"series": "A molecule breaks one of a surface atom's bonds (the etchant: HF; the proton's relay: none; the surface: α-cristobalite SiO₂(101) with 4.9 single silanols per nm²; the site: 1; the bond: to *CH₂ (a back bond); the atom's bonds to the solid: 1; the added atom: Si through CH₂)", "what_changes": "the atom's end groups", "here": "(CH₃)₃"}], "method": {"slab": "The slab was cut from the bulk crystal, with two sheets of tetrahedra. Its lowest layers are held at the bulk's places, and their cut bonds are capped with H. Its top was annealed with the learned potential PET-MAD-S 1.6, and r²SCAN+rVV10 then chose among several forms. For this record DFT relaxed all but the 40 held atoms of the slab's 126 (Si₃₃C₄H₂₆O₆₃), in a periodic cell of 12.86 by 12.86 Å at 99° (1.63 nm²) that is 25 Å high. The cell's sides and the held atoms' places were set beforehand, with our DFT code, another plane-wave PAW code.", "dft": "Plane-wave PAW DFT in VASP 6.6.1, with a cutoff of 500 eV, the Γ point alone, Gaussian smearing of 0.01 eV and a dipole correction. Each gas is one molecule in a box, at the same cutoff. The PAW datasets are VASP's C_GW_new, F_GW_new, H_GW, O_GW_new and Si, whose projectors are applied in real space on slabs. Structures were converged on r²SCAN+rVV10's own forces, to 0.03 eV/Å unless a doubt says otherwise, by our optimiser, in which a learned potential only chooses the next point. Each energy is then a single point from a fresh start, with its total moment held at a whole number. Where a closed shell on a slab had orbitals that polarise easily, or a narrow gap, a start with opposed moments was tried too, and a triplet if that won, if the gap was narrow or, in r²SCAN+rVV10, if one atom had filled and empty levels close together. A molecule with a small gap was tried at other total moments. Other methods began from r²SCAN+rVV10's moments, and on a slab kept an open shell's total. The lowest state is given, and that search can miss a lower one. The values in HSE06-D3(BJ), rev-vdW-DF2 and RPBE are such single points on r²SCAN+rVV10's structures, and not those methods' own minima or saddles. RPBE has no dispersion term, so can put a state that dispersion binds, as it does a large adsorbed molecule, far too high. The values on a finer k-mesh are single points on the same structures. Short launches in RPBE start each run, seed its spins, and print the charges of r²SCAN+rVV10's orbitals, which they then hold still. Their energies and forces, of which VASP can warn, aren't used. HSE06's exact exchange is on VASP's coarser grid (PRECFOCK = Fast), which by an estimate puts about 1% of such cases off by 0.02 to 0.05 eV, or over 10% of a small value.", "search": "Paths were searched with the potential PET-MAD (PET-MAD-S 1.6, learned from r²SCAN without spin), with D3(BJ) added. From 1 choice of reacting atoms it relaxed 208 poses with the bonds half made, tried to climb from 18 of them to saddles, and drove the bonds from 16 other starts, and found 33 paths, repeats included. 5 of the lowest paths were then tried in DFT. The record gives one that runs downhill from the gas if there is one, and otherwise the lowest, preferring those without side reactions. Each saddle has a negative curvature in DFT, and was followed down on both sides. A lower path, or another reaction altogether, may exist. Any barrier between the gas and the path's start wasn't searched for in DFT. Beside those counts, a second search from 26 new starts, with another learned potential, offered DFT one further path. The lowest product was also sought by a second search, from new starts.", "clusters": "A value “on a cluster” is the slab's in HSE06-D3(BJ), plus the named method's less HSE06-D3(BJ)'s on C4H15FSi2, which is cut from each structure around the reacting atoms, with H on its 3 cut bonds. A gas is its own cluster. Those runs are PySCF's, all-electron and scalar-relativistic (X2C), with density fitting and no counterpoise correction. The functionals are in x2c-TZVPPall with added diffuse functions, and the VV10 and rVV10 terms are evaluated on densities that were converged without them. CCSD(T) is on restricted Hartree–Fock orbitals in x2c-TZVPPall, with a frozen core, and without the empty natural orbitals that MP2 and HSE06 hardly fill. MP2 adds those orbitals and the step to x2c-QZVPPall with diffuse functions, without extrapolating. Whatever the cluster leaves out, such as most of a molecule's binding by dispersion, stays the hybrid's. As a test of the cut, the change from r²SCAN+rVV10 to HSE06-D3(BJ) in the barrier differs by 0.01 eV between cluster and slab, or 1% of that value. In six steps of deposition, ωB97M-V's values on a cluster lay a mean 0.07 eV (6%) from its values on the whole slab in our DFT code, mostly binding more, and 0.19 eV (25%) for one adsorption.", "zero_point_terms": "They are harmonic, from the vibrations of 19 atoms at and around the reacting bonds, with all the others held. DFT's are from central differences of 0.03 Å, which soften the turning of an X–H, so that a free H₂'s or HF's reads up to about 200i cm⁻¹. "}, "known_errors": ["Where 17 saddles from the same search were set against experiments, mostly for small molecules on silicon and metals, r²SCAN+rVV10's energy from the gas was off by 0.38 eV on average (70% of their mean size), and too low in 16. Against seven measured activation energies of eliminations from silanes, halodisilanes and germanes in the gas, r²SCAN+rVV10 with zero-point terms was off by 0.18 eV on average (8%), and missed our mark on the changes between like reactions (0.28 eV off, or about 100% of their mean size). On those molecules ωB97M-V (7%) and CCSD(T) (5%) met our marks. The highest step of one atom's removal didn't predict the measured activation energies of eight whole etches of Si and SiO₂, and missed our mark. Three of those, all by halogens or their atoms, had a stage for which no path to a stable product was found, and the other five were off by 0.8 eV on average (about 80%). These checks, and any counts of repeated searches, are from calculations in our DFT code, another code. The quickest 26 of 28 steps that were searched afresh in both codes had the same sort of outcome, though in one a search found only a part of the path. Their r²SCAN+rVV10 barriers and other energies differed by a mean 0.018 eV (under 2%), and by at most 0.05 eV but for two reaction energies (0.13 and 0.28 eV), whose searches probably found different products. The other 2 weren't compared.", "In a random 44 steps with a whole barrier, a harder search from another seed moved that by a mean 0.04 eV (3%), and lowered no highest saddle by over 0.05 eV, but in two it found only a barrier 0.3 or 0.5 eV (5 or 48%) higher. Of eight with a partial or stray path, it lowered one by 1.05 eV (75% of those barriers' mean). Of 11 with no barrier, it gave a saddle in one. ", "Energies are electronic ones, extrapolated to no smearing, with no zero-point, thermal or entropy terms and no spin–orbit coupling. They hold for this slab and coverage, and the slab's size wasn't varied for this case."], "reacting_bonds": {"mechanism_searched": "The reacting Si atom gains F, and the C atom from which it parts gains H.", "site_and_mechanism": "directly", "bonds_to_form": ["Si112–F127", "C111–H128"], "bonds_to_break": ["F127–H128", "Si112–C111"]}, "outcome": "One saddle was found on the path.", "values": [{"quantity": "barrier", "definition": "The energy of the saddle less that of the path's start.", "eV": {"r²SCAN+rVV10": 1.36, "CCSD(T) on a cluster": 1.67, "HSE06-D3(BJ)": 1.53, "rev-vdW-DF2": 1.3, "RPBE": 1.62, "ωB97M-V on a cluster": 1.48, "r²SCAN+rVV10 on a finer k-mesh": 1.36}, "agreement": "The slab's 3 methods with dispersion span 0.23 eV, or 17% of r²SCAN+rVV10's value.", "zero_point_term_to_add_eV": {"r²SCAN+rVV10": -0.03}}, {"quantity": "saddle's energy from the gas", "definition": "The energy of the saddle less that of the reactants apart. It's negative where the saddle lies below the gas's level.", "eV": {"r²SCAN+rVV10": 0.69, "CCSD(T) on a cluster": 1.06, "HSE06-D3(BJ)": 0.91, "rev-vdW-DF2": 0.67, "RPBE": 1.18, "ωB97M-V on a cluster": 0.86, "r²SCAN+rVV10 on a finer k-mesh": 0.69}, "agreement": "The slab's 3 methods with dispersion agree on the sign, and span 0.24 eV, or 35% of r²SCAN+rVV10's value. RPBE, without dispersion, has the same sign as r²SCAN+rVV10.", "zero_point_term_to_add_eV": {"r²SCAN+rVV10": 0.07}}, {"quantity": "reverse barrier", "definition": "The energy of the saddle less that of the path's end.", "eV": {"r²SCAN+rVV10": 2.6, "CCSD(T) on a cluster": 2.88, "HSE06-D3(BJ)": 2.66, "rev-vdW-DF2": 2.45, "RPBE": 2.81, "ωB97M-V on a cluster": 2.7, "r²SCAN+rVV10 on a finer k-mesh": 2.6}, "agreement": "The slab's 3 methods with dispersion span 0.21 eV, or 8% of r²SCAN+rVV10's value.", "zero_point_term_to_add_eV": {"r²SCAN+rVV10": -0.04}}, {"quantity": "adsorption energy", "definition": "The energy of the path's start less that of the reactants apart. It's negative where the gas binds, before it reacts. Only places near the reacting sites were searched.", "eV": {"r²SCAN+rVV10": -0.67, "CCSD(T) on a cluster": -0.61, "HSE06-D3(BJ)": -0.62, "rev-vdW-DF2": -0.63, "RPBE": -0.44, "ωB97M-V on a cluster": -0.62, "r²SCAN+rVV10 on a finer k-mesh": -0.67}, "agreement": "The slab's 3 methods with dispersion agree on the sign, and span 0.05 eV, or 7% of r²SCAN+rVV10's value. RPBE, without dispersion, has the same sign as r²SCAN+rVV10.", "zero_point_term_to_add_eV": {"r²SCAN+rVV10": 0.1}}, {"quantity": "reaction energy", "definition": "The energy of the products apart less that of the reactants apart. It's negative where the step releases energy. The surface after was relaxed from this path's end, and may not be in its lowest form.", "eV": {"r²SCAN+rVV10": -1.29, "CCSD(T) on a cluster": -1.17, "HSE06-D3(BJ)": -1.09, "rev-vdW-DF2": -1.18, "RPBE": -1.71, "ωB97M-V on a cluster": -1.19, "r²SCAN+rVV10 on a finer k-mesh": -1.29}, "agreement": "The slab's 3 methods with dispersion agree on the sign, and span 0.20 eV, or 16% of r²SCAN+rVV10's value. RPBE, without dispersion, has the same sign as r²SCAN+rVV10.", "zero_point_term_to_add_eV": {"r²SCAN+rVV10": 0.06}}, {"quantity": "reaction energy to the lowest product found", "definition": "The same equation's energy, to the lowest product of a separate search over sites and conformers, which a learned potential proposed and DFT relaxed. No path to that product was calculated. This case's series take this value. Its route or site: directly. In it C111 is bonded to H125, H128, H126 and Si81; H128 is bonded to C111.", "eV": {"r²SCAN+rVV10": -1.37, "HSE06-D3(BJ)": -1.15, "rev-vdW-DF2": -1.26, "RPBE": -1.73, "r²SCAN+rVV10 on a finer k-mesh": -1.37}, "agreement": "The slab's 3 methods with dispersion agree on the sign, and span 0.22 eV, or 16% of r²SCAN+rVV10's value. RPBE, without dispersion, has the same sign as r²SCAN+rVV10."}, {"quantity": "reaction energy before anything leaves", "definition": "The energy of the path's end less that of the reactants apart.", "eV": {"r²SCAN+rVV10": -1.92, "CCSD(T) on a cluster": -1.82, "HSE06-D3(BJ)": -1.75, "rev-vdW-DF2": -1.78, "RPBE": -1.63, "ωB97M-V on a cluster": -1.84, "r²SCAN+rVV10 on a finer k-mesh": -1.92}, "agreement": "The slab's 3 methods with dispersion agree on the sign, and span 0.17 eV, or 9% of r²SCAN+rVV10's value. RPBE, without dispersion, has the same sign as r²SCAN+rVV10.", "zero_point_term_to_add_eV": {"r²SCAN+rVV10": 0.11}}, {"quantity": "desorption energy of what leaves", "definition": "The energy of the products apart less that of the path's end. It includes the surface's relaxation afterwards, and no barrier to it was searched for.", "eV": {"r²SCAN+rVV10": 0.63, "CCSD(T) on a cluster": 0.65, "HSE06-D3(BJ)": 0.67, "rev-vdW-DF2": 0.59, "RPBE": -0.08, "ωB97M-V on a cluster": 0.66, "r²SCAN+rVV10 on a finer k-mesh": 0.63}, "agreement": "The slab's 3 methods with dispersion agree on the sign, and span 0.08 eV, or 13% of r²SCAN+rVV10's value. RPBE, without dispersion, has the opposite sign to r²SCAN+rVV10.", "zero_point_term_to_add_eV": {"r²SCAN+rVV10": -0.05}}], "rate_constants": {"about": "log₁₀ of rates in s⁻¹ over one saddle at one site, by harmonic transition-state theory. Each takes its method's energies, and r²SCAN+rVV10's quantum vibrations of the atoms that the zero-point terms cover, with those under 50 cm⁻¹ raised to that. The spread is that of the methods with dispersion. It isn't the whole error, since tunnelling, other paths, anharmonic motion and the other atoms' entropy are left out. None is given where a barrier is too low for the theory, or from a molecule that the method binds by under 3kT. They haven't been checked against measurements, and aren't rates of growth or etching.", "tables": [{"of": "From the gas over the saddle. It's for a free site and an ideal gas at 1 Torr, and holds while adsorbed molecules mostly desorb again. None is given where they would mostly fill the site.", "rates": [{"celsius": 25, "log10_per_second": {"r²SCAN+rVV10": -10.3, "CCSD(T) on a cluster": -16.5, "HSE06-D3(BJ)": -14.1, "rev-vdW-DF2": -10.0, "RPBE": -18.6, "ωB97M-V on a cluster": -13.1}, "spread_in_decades": 6.5}, {"celsius": 250, "log10_per_second": {"r²SCAN+rVV10": -5.0, "CCSD(T) on a cluster": -8.6, "HSE06-D3(BJ)": -7.2, "rev-vdW-DF2": -4.9, "RPBE": -9.8, "ωB97M-V on a cluster": -6.7}, "spread_in_decades": 3.7}, {"celsius": 600, "log10_per_second": {"r²SCAN+rVV10": -2.2, "CCSD(T) on a cluster": -4.3, "HSE06-D3(BJ)": -3.5, "rev-vdW-DF2": -2.1, "RPBE": -5.0, "ωB97M-V on a cluster": -3.2}, "spread_in_decades": 2.2}]}, {"of": "From the path's start over the saddle. The molecule can desorb instead, so this doesn't rank gases by how readily they react.", "rates": [{"celsius": 25, "log10_per_second": {"r²SCAN+rVV10": -10.1, "CCSD(T) on a cluster": -15.4, "HSE06-D3(BJ)": -13.1, "rev-vdW-DF2": -9.2, "RPBE": -14.6, "ωB97M-V on a cluster": -12.2}, "spread_in_decades": 6.2}, {"celsius": 250, "log10_per_second": {"r²SCAN+rVV10": -0.4, "CCSD(T) on a cluster": -3.4, "HSE06-D3(BJ)": -2.1, "rev-vdW-DF2": 0.1, "RPBE": -2.9, "ωB97M-V on a cluster": -1.6}, "spread_in_decades": 3.5}, {"celsius": 600, "log10_per_second": {"r²SCAN+rVV10": 4.8, "CCSD(T) on a cluster": 3.0, "HSE06-D3(BJ)": 3.7, "rev-vdW-DF2": 5.1, "RPBE": 3.2, "ωB97M-V on a cluster": 4.0}, "spread_in_decades": 2.1}]}, {"of": "Backwards from the path's end over the saddle. The molecule can desorb instead, so this doesn't rank gases by how readily they react.", "rates": [{"celsius": 25, "log10_per_second": {"r²SCAN+rVV10": -31.5, "CCSD(T) on a cluster": -36.1, "HSE06-D3(BJ)": -32.5, "rev-vdW-DF2": -28.9, "RPBE": null, "ωB97M-V on a cluster": -33.1}, "spread_in_decades": 7.2}, {"celsius": 250, "log10_per_second": {"r²SCAN+rVV10": -12.9, "CCSD(T) on a cluster": -15.5, "HSE06-D3(BJ)": -13.5, "rev-vdW-DF2": -11.4, "RPBE": null, "ωB97M-V on a cluster": -13.8}, "spread_in_decades": 4.1}, {"celsius": 600, "log10_per_second": {"r²SCAN+rVV10": -3.0, "CCSD(T) on a cluster": -4.6, "HSE06-D3(BJ)": -3.4, "rev-vdW-DF2": -2.1, "RPBE": null, "ωB97M-V on a cluster": -3.6}, "spread_in_decades": 2.5}]}]}, "states": {"about": "All of these are r²SCAN+rVV10's, unless a key names another method. An atom's number is its place in the cell, and a bonded neighbour is any atom within about 1.3 times the sum of the covalent radii, which at a saddle can be a mere contact. Energies count from the surface before the step, with any arriving gas far away. An imaginary wavenumber is from DFT's curvature along a direction that the optimiser's model gave, so its size is roughly a lower limit. Stiff vibrations are the harmonic ones above 1300 cm⁻¹, of the atoms around the reacting bonds alone. A slab's gap and edges are those of the whole thin slab at its k-points, surface states and underside included, so they aren't the material's own. Where a molecule has no bound empty level, its LUMO is a state of its box. The dipole is the whole cell's, and is positive where its positive end is on top. Bader's charges are from VASP's smooth valence density, in basins that critic2 found, and in tests lay up to 0.23 e from those of our DFT code (about 6% of Si's, and 10% of H's). ", "in_order": [{"state": "the surface before the step", "is": "a minimum", "lengths_Å": {"Si112–C111": 1.89}, "bonded_neighbours_Å": {"C111": "H125 1.10, H126 1.10, Si81 1.83, Si112 1.89", "Si112": "C121 1.87, C113 1.87, C117 1.87, C111 1.89"}, "bader_charges_e": {"C111": -1.43, "Si112": 2.79}, "gap_eV": {"r²SCAN+rVV10": 5.77, "HSE06-D3(BJ)": 6.5}, "band_edges_from_the_vacuum_eV": {"r²SCAN+rVV10": {"highest_filled": -7.14, "lowest_empty": -1.37}, "HSE06-D3(BJ)": {"highest_filled": -7.78, "lowest_empty": -1.28}}, "dipole_e_Å": 0.15, "angles_deg": {"Si112–C111–Si81": 117}}, {"state": "the arriving gas", "is": "a molecule of HF", "lengths_Å": {"F127–H128": 0.92}, "stiff_vibrations_per_cm": [4055], "bonded_neighbours_Å": {"F127": "H128 0.92", "H128": "F127 0.92"}, "bader_charges_e": {"F127": -0.77, "H128": 0.77}, "homo_lumo_gap_eV": {"r²SCAN+rVV10": 9.72, "HSE06-D3(BJ)": 10.73}}, {"state": "the path's start", "is": "a minimum", "energy_eV": -0.67, "lengths_Å": {"Si112–F127": 4.41, "C111–H128": 3.42, "F127–H128": 0.97, "Si112–C111": 1.89}, "bonded_neighbours_Å": {"C111": "H126 1.10, H125 1.10, Si81 1.82, Si112 1.89", "Si112": "C113 1.87, C121 1.87, C117 1.87, C111 1.89", "F127": "H128 0.97", "H128": "F127 0.97"}, "bader_charges_e": {"C111": -1.42, "Si112": 2.79, "F127": -0.81, "H128": 0.77, "sum over the atoms from the gas": -0.03}, "gap_eV": {"r²SCAN+rVV10": 5.72, "HSE06-D3(BJ)": 6.56}, "dipole_e_Å": -0.14}, {"state": "the saddle", "is": "a saddle", "energy_eV": 0.69, "lengths_Å": {"Si112–F127": 2.57, "C111–H128": 1.14, "F127–H128": 1.71, "Si112–C111": 2.41}, "angles_deg": {"H128–F127–Si112": 47, "C111–Si112–F127": 69, "F127–H128–C111": 161, "Si112–C111–H128": 50}, "bonded_neighbours_Å": {"C111": "H125 1.09, H126 1.10, H128 1.14, Si81 1.86, Si112 2.41", "Si112": "C121 1.84, C117 1.84, C113 1.86, C111 2.41, H128 1.89", "F127": "none", "H128": "C111 1.14, Si112 1.89"}, "bader_charges_e": {"C111": -0.85, "Si112": 2.72, "F127": -0.81, "H128": 0.04}, "gap_eV": {"r²SCAN+rVV10": 5.66, "HSE06-D3(BJ)": 6.83}, "dipole_e_Å": 0.53}, {"state": "the path's end", "is": "a minimum", "energy_eV": -1.92, "lengths_Å": {"Si112–F127": 1.64, "C111–H128": 1.09, "F127–H128": 4.11, "Si112–C111": 5.23}, "bonded_neighbours_Å": {"C111": "H128 1.09, H126 1.09, H125 1.09, Si81 1.83", "Si112": "F127 1.64, C121 1.85, C113 1.85, C117 1.85", "F127": "Si112 1.64", "H128": "C111 1.09"}, "bader_charges_e": {"C111": -0.71, "Si112": 2.91, "F127": -0.86, "H128": -0.03}, "gap_eV": {"r²SCAN+rVV10": 6.41, "HSE06-D3(BJ)": 7.22}, "dipole_e_Å": 0.27}, {"state": "the surface after the step", "is": "a minimum", "lengths_Å": {"C111–H128": 1.09}, "stiff_vibrations_per_cm": [1433, 1441, 3028, 3111, 3121], "bonded_neighbours_Å": {"C111": "H126 1.09, H125 1.09, H128 1.09, Si81 1.83", "H128": "C111 1.09"}, "bader_charges_e": {"C111": -0.75, "H128": 0.01}, "gap_eV": {"r²SCAN+rVV10": 6.58, "HSE06-D3(BJ)": 7.46}, "band_edges_from_the_vacuum_eV": {"r²SCAN+rVV10": {"highest_filled": -7.98, "lowest_empty": -1.4}, "HSE06-D3(BJ)": {"highest_filled": -8.8, "lowest_empty": -1.33}}, "dipole_e_Å": 0.15}, {"state": "the leaving gas", "is": "a molecule of SiC₃H₉F", "lengths_Å": {"Si112–F127": 1.61}, "bonded_neighbours_Å": {"Si112": "F127 1.61, C113 1.86, C117 1.86, C121 1.86", "F127": "Si112 1.61"}, "bader_charges_e": {"Si112": 2.92, "F127": -0.86}, "homo_lumo_gap_eV": {"r²SCAN+rVV10": 7.29, "HSE06-D3(BJ)": 7.62}}]}, "structures": {"about": "Positions in Å of the reacting groups and the atoms that hold them, with the vacuum along +z. The minima and saddles are r²SCAN+rVV10's. The slab is periodic in its plane, so two bonded atoms may be printed a cell apart.", "the path's start": "Si81 5.10 12.23 12.85; C111 4.89 11.52 14.52; Si112 5.10 12.70 15.98; C113 4.31 14.35 15.60; H114 4.80 14.85 14.76; H115 3.25 14.24 15.36; H116 4.38 15.02 16.47; C117 4.28 11.91 17.46; H118 4.73 10.93 17.67; H119 4.39 12.53 18.36; H120 3.21 11.76 17.29; C121 6.93 12.91 16.30; H122 7.11 13.59 17.14; H123 7.40 11.95 16.54; H124 7.44 13.32 15.42; H125 3.88 11.08 14.57; H126 5.62 10.71 14.66; F127 6.55 8.55 15.64; H128 5.91 8.29 14.97", "the saddle": "Si81 5.09 12.24 12.78; C111 4.84 11.48 14.46; Si112 6.62 11.83 16.04; C113 6.17 13.63 16.17; H114 6.22 14.15 15.21; H115 5.18 13.80 16.61; H116 6.91 14.09 16.84; C117 6.14 10.92 17.56; H118 6.68 9.97 17.64; H119 6.34 11.55 18.43; H120 5.07 10.69 17.56; C121 8.27 11.67 15.24; H122 8.88 12.54 15.51; H123 8.78 10.75 15.53; H124 8.17 11.68 14.16; H125 4.41 12.17 15.18; H126 4.11 10.66 14.39; F127 6.58 9.40 15.24; H128 5.70 10.79 14.77", "the path's end": "Si81 5.07 12.25 12.83; C111 4.86 11.50 14.49; Si112 9.68 11.28 16.50; C113 8.48 12.20 15.43; H114 8.49 11.85 14.40; H115 7.46 12.10 15.81; H116 8.72 13.27 15.41; C117 9.45 11.66 18.30; H118 10.10 11.04 18.92; H119 9.69 12.71 18.51; H120 8.42 11.48 18.61; C121 11.44 11.49 15.95; H122 11.71 12.55 15.93; H123 12.14 10.98 16.62; H124 11.59 11.08 14.95; H125 4.75 12.27 15.26; H126 3.97 10.87 14.51; F127 9.32 9.69 16.33; H128 5.72 10.87 14.74"}, "run_times": ["relaxations with the learned potential PET-MAD and D3(BJ) (126 atoms): 191 s on 8 vCPUs (AMD EPYC).", "search for the step's paths with the learned potential PET-MAD and D3(BJ) (128 atoms): 3,340 s on 16 vCPUs (AMD EPYC).", "starts for a second search with the learned potential PET-MAD and D3(BJ) (128 atoms): 548 s on 8 vCPUs (AMD EPYC).", "searches for saddles and their ends with a learned potential, and not DFT (128 atoms): 41 s on one shared H100.", "single points on a second search's paths with the learned potential PET-MAD and D3(BJ) (128 atoms): 182 s on 4 vCPUs (AMD EPYC).", "search for the lowest product with the learned potential PET-MAD and D3(BJ) (128 atoms): 444 s on 16 vCPUs (Intel Xeon).", "first guesses at the step's saddles with the learned potential PET-MAD and D3(BJ) (128 atoms): 361 s on 16 vCPUs (Intel Xeon).", "relaxations with a learned potential, and not DFT (114 atoms): 23 s on one shared H100.", "checks of the proposed structures with the learned potential PET-MAD and D3(BJ) (128 atoms): 55 s on 8 vCPUs (AMD EPYC).", "single points of a molecule or a capped cluster in HSE06-D3(BJ), ωB97M-V, r²SCAN+rVV10, in a triple-zeta basis, in PySCF, 7 runs (2 to 22 atoms): 10 to 158 s each on 8 vCPUs (AMD EPYC, Intel Xeon).", "CCSD(T) of a molecule or a capped cluster in a triple-zeta basis, with MP2 in a quadruple-zeta one, in PySCF, 4 runs (2 to 20 atoms): 10 to 244 s each on 8 vCPUs (AMD EPYC, Intel Xeon).", "CCSD(T) of a molecule or a capped cluster in a triple-zeta basis, with MP2 in a quadruple-zeta one, in PySCF, 3 runs (22 atoms): 267 to 332 s each on 16 vCPUs (AMD EPYC)."]}